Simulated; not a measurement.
{"film": "WSi2", "face": "tetragonal WSi₂(112)", "precursor": "WOF4", "co_reactants": ["SiH2Cl2"], "about": "A calculated cycle of thermal atomic layer deposition (ALD), in growth on one face of the film itself, so it says nothing of nucleation on another material. Its values are calculated, and use a measurement only where they say so. The precursor and the process may never have been tried, and volatility wasn't calculated. * marks an adsorbed species, (g) a gas and (s) a solid. Formulas show which atoms are joined, and no multiple bonds.", "caveat": "In rev-vdW-DF2's tests of this slab with Cl, CO and an adatom, a finer k-mesh than the energies' moved an energy of adsorption by up to 0.005 eV (0.3%), a wider cell (where the site was the same) by 0.04 eV (2.4%), and more held layers by 0.09 eV (5.5%), where the percentages are of those energies' mean size. Its outer atoms shift off their symmetric places, in patterns that lie within 0.02 eV a cell of one another. The film is taken to be this form of the crystal, though it may grow in another, or be amorphous.", "series": ["Thermal ALD on tetragonal WSi₂(112) with SiH2Cl2, in which the metal's precursor changes", "Thermal ALD on tetragonal WSi₂(112) from WOF4, in which the co-reactant changes", "Thermal ALD from WOF4 and SiH2Cl2, in which the film or its face changes"], "conditions": "WOF4 at 10 Pa for 2 s, then SiH2Cl2 at 100 Pa for 10 s, each followed by 5 s in vacuum.", "method": {"slab": "The slab was cut from the crystal at rev-vdW-DF2's lattice (a = 3.226, c = 7.858 Å), and is 8.4 Å thick, with its lowest 57% of atoms held and Si outermost. In rev-vdW-DF2 it had the lowest surface energy of 19 endings of 9 low-index faces that aren't polar, each in its smallest cell, at chemical potentials midway between those of the film's equilibria with its two neighbouring solids.", "dft": "Plane-wave PAW DFT in our DFT code. Each adsorbed fragment and each step was calculated alone on a slab about 11 to 14 Å wide. Learned potentials proposed poses and paths, and rev-vdW-DF2 gave the structures and the adsorbates' harmonic vibrations. r²SCAN+rVV10, optB88-vdW and RPBE are single points on those. optB88-vdW is close kin to rev-vdW-DF2, so their agreement shows little. RPBE has no dispersion, and can leave a molecule unbound on those structures, which acts as a false barrier to its landing, so its kinetics means little for bulky precursors.", "network": "The steps were listed by rule: the loss of each ligand, the scissions of small fragments, chosen transfers of H and of ligands, and the ways to volatile products. A step outside that list may be faster. A metal complex or silane that any of our cycles doses is taken only in the pose in which it lands, even where a step makes it on the face. Some have a form that is lower by 0.2 to about 2 eV, so such a step can be far too slow.", "rates": "Harmonic transition-state theory, on the adsorbates' own modes less a saddle's lowest, with those under 50 cm⁻¹ raised to that, and ideal gases with their full entropy. There's no tunnelling, and equivalent paths count once. Diffusion and a molecule's landing in its adsorbed state are assumed to have no barrier. An atom joins or leaves a solid, with no barrier, as a bare adatom. On a flat face a lone one usually lies well above the solid, so the last ligand may leave more easily at a real step or island. A metal atom can also do so with one of the face's O, as at a kink, and in a further run with one halogen. Either can give etching, which may or may not be real. Where DFT's layers of a compound film's own elements, or of Al or Zn, gather into islands, atoms also pass straight between those and the solids, which can speed etching as well as growth, though a step's values are a lone adatom's. Other atoms first have to leave theirs.", "simulation": "Our own mean-field rate equations, with 15 sites a nm² and nothing fitted to measurements, ran from the clean face for up to 100 cycles. Residues can go on building up for thousands, so even a growth that isn't marked as still changing may later fall, or stop. By-products never return, one with a metal, Si or B but no C or H leaves no faster than its vapour pressure in that functional allows (where it isn't also a reactant, and the calculated solids and 100 Pa of O2 can make it up; RPBE's is often many powers of ten above the others', and can give false etching), and the face keeps its structure. In a cycle, residues stay on top and block the face, and a solid that their chemical potentials favour is only noted. The precursor was also run by itself, on the steps that all its cycles on this face share, and once more with its metal's carbides, nitrides, oxides and phosphides free to grow and one atomic layer of the film within reach. Any carbon of its own can also become graphite, with no barrier, in a third such run, and in no other. In those three its own O, and its N except on a nitride, are crowded as its other fragments are. No other solid has a surface of its own, so the model can miss the growth of an oxide that ends a real window. The cycles ended sooner only where they repeated exactly, or were very slow to integrate. Any others are marked as still changing if their deposit varied by over 5% plus 0.005 atoms a nm² in the last 30, unless they swing. A swing's mean can depend on the time steps. The metal and each calculated compound of the film's two elements can grow, with no barrier to nucleation or to mixing, though a bare metal atom reaches a compound only through its pure solid, and one atomic layer of the earlier film can react in each cycle, or in the whole of a reactant's run by itself. Many windows rest on that depth. Si or B that nothing takes up stays adsorbed, so its dose limits itself by assumption. Bare foreign adatoms that are under 1e-20 a site name no solid, unless the face also holds islands of them, or bare carbon chains.", "crowding": "A fragment's binding weakens as in DFT's layers of it, or of one with the same two or more atoms other than H, and steeply beyond the densest, which a small cell can make too sharp for a large ligand. Any other, and NH3, is raised by the layer's spreading pressure times its van der Waals footprint, and if it's volatile by at most its binding. Any attraction in DFT's layers is left out, unless single atoms gather into islands. A gas with a calculated vapour pressure counts as volatile above 1e-4 Pa, a sharp switch that can itself start or stop the growth. Only this cycle's own layers lend their curves, so another cycle on this face may crowd the same fragment differently. A molecule that may lie on top of the layer takes almost no room, so one that evaporates slowly can pile up past a layer. A metal complex's saddle is raised as its reactants are, and any other by the mean of its two sides. There are no hydrogen bonds between unlike species, so NH3 and H2O are hindered too much. In 5678 of our rev-vdW-DF2 calculations of a fragment or a saddle in a layer of another, made after this rule was chosen, the mean rise was 0.52 eV, and 0.80 eV by this rule, whose mean error was 0.50 eV (77% of the rises' mean size). 40% of those layers were of O, CO, Cl or F, and 75% on pure metals. A full layer can jam, since a step's products need their whole size in it, which can give a false lack of growth. Growth can be very sensitive to those sizes: making one residue 7% smaller cut one cycle's a hundredfold, and giving fragments that differ only in H their own sizes, in place of one, moved some onsets by over 200 K, in several functionals alike. The model also assumes that H crowds only H, that bare metal atoms crowd only each other, that a co-reactant's own O, N, halogen, Si, B, Al or Zn species crowd only each other (but for O beside a halide or oxide precursor), and that all the rest crowd each other. In DFT's layers those groups do crowd each other. The assumption stands in for a real layer's defects and for reactions on top of it, so the groups' amounts can add up to more than a real face holds. One further run has a single group."}, "checks_against_measurements": ["This model missed our pass mark against published processes (70% of each outcome right, and temperatures within 50 K, better than guessing their median and 75% in order). So did an earlier version, whose cases guided its changes. It ran at its own doses, on flat faces, and is fitted to no case, but wasn't built blind to any. Growth counted, self-limited or not, at any temperature that the paper tried, unless one foreign solid stayed favoured. The figures are rev-vdW-DF2's. Its new cases are too few for a pass. Of 6 processes that grew the metal, it grew it in 3, but all of those are just old cases with one more dose. In 6 that grew an oxide or a nitride, it grew no metal, but nothing else either. For 7 precursors, its temperatures of decomposition were a mean 219 K from the published ones (42% of the absolute temperature; +162 K with its sign), or 120 K (23%; +40 K) if their carbon can become graphite, against 85 K for guessing their median. Many of the published ones are only upper bounds, and one is disputed. On the old cases, which are no test of the changes, it grew the metal in 19 of the 24 that did (RPBE in 4, and rev-vdW-DF2 in 2 if every adsorbate crowds every other), and wrongly in 3 of the 11 that didn't. It was off by 78 K (16%; +58 K) in 18 lowest reported temperatures of growth, against 47 K for guessing, and by 267 K (50%; +255 K) in 8 of decomposition, or 126 K (24%; +37 K) with graphite, against 86 K. Temperatures outside 50 to 650 °C count as those ends, and without graphite 9 of the 15 precursors didn't decompose below 650 °C. Most of the processes that grew the metal burn the ligands of Ru, Rh or Ir, and none confirms the model's growth from a chloride, or of a silicide or an aluminide.", "Against the tabulated enthalpies of 26 whole reactions of 12 precursors (halides, carbonyls and RuO₄), for each molecule of precursor, the mean absolute error was 1.57 eV (47% of the mean size) in rev-vdW-DF2, 1.59 (47%) in r²SCAN+rVV10, 1.94 (57%) in optB88-vdW and 1.76 (52%) in RPBE. Every one was too far uphill in every method, so the methods' spread doesn't show this error. VASP repeated three of them in all but RPBE, and was a further 0.05 to 0.36 eV uphill (2% to 13% of the error). In rev-vdW-DF2, 93 differences between them of over 0.3 eV (5.1 on average) were 15% off, and 95% had the right sign. So rev-vdW-DF2 missed our pass mark (0.5 eV and 15%). For 3 that burn two precursors' ligands, the mean absolute error was 5.53 eV (8.9% of the mean size) in rev-vdW-DF2, 4.46 (7.1%) in r²SCAN+rVV10, 5.67 (9.1%) in optB88-vdW and 4.88 (7.8%) in RPBE. So rev-vdW-DF2 missed our pass mark (the same).", "Against 15 barriers of small molecules on Ru, Rh, Ir and NiAl, derived from measurements (three are those of functionals that match molecular beams, one of them RPBE), the mean absolute error was 0.41 eV (46% of the mean size) in rev-vdW-DF2, 0.50 (55%) in r²SCAN+rVV10, 0.35 (39%) in optB88-vdW and 0.16 (18%) in RPBE. On average rev-vdW-DF2 put the 7 from the gas 0.56 eV (77%) too low, the 5 splittings on the surface 0.29 eV (31%) too low and the 3 recombinations 0.28 eV (22%) too high. In rev-vdW-DF2, 29 differences between them of over 0.2 eV (0.87 on average) were 58% off, and 86% had the right sign. So rev-vdW-DF2 missed our pass mark (0.2 eV and 25%, with differences under 50% off and 85% right in sign). RPBE met it. Trends between faces are barely tested. No measured case had a halogen, a precursor or a large ligand, or was on Mo or a silicide.", "Against 9 binding energies of H, O and small molecules on Ru, Rh and Ir, derived from measurements, the mean absolute error was 0.33 eV (29% of the mean size) in rev-vdW-DF2, 0.49 (43%) in r²SCAN+rVV10, 0.33 (29%) in optB88-vdW and 0.29 (25%) in RPBE. In rev-vdW-DF2, all of them were too strong. RPBE's error is mostly that of NH₃ and two alkanes, which it binds too weakly or not at all. In rev-vdW-DF2, 7 differences between them of over 0.2 eV (0.61 on average) were 25% off, and 100% had the right sign. So rev-vdW-DF2 missed our pass mark (0.2 eV and 25%, with differences under 50% off and 85% right in sign). Trends between faces are barely tested. No measured case had a halogen, a precursor or a large ligand, or was on Mo or a compound."], "this_network": {"fragments": 78, "steps": {"with a saddle": 109, "with no saddle on their lowest proposed path": 8, "with an estimated top": 4, "dropped, since a fragment of theirs falls apart by itself": 3}, "layers": 11}, "how_steps_are_given": "Each functional's list is the reaction energy and the barrier (electronic, in eV), and log10 of the rate constant per second at 200, 300 and 400 °C. All are for the bare face, and count from reactants that lie apart, so crowding changes them. A rate is the constant times each reactant's coverage, and a landing's is for one site at its dose's pressure. The bonds and the prefactor are rev-vdW-DF2's, and the prefactor goes with the electronic barrier at 300 °C. The lists of fastest steps rank only scissions, chosen transfers and desorption, and not additions or most other reverse steps, which may be faster.", "cycle": {"simulation": "rev-vdW-DF2's at 575 °C", "outcome": "self-limited growth, with solid SiO2 favoured", "its last cycle's balance for each W atom, to two figures, without traces but with side reactions, which an endless supply of gas can make huge": "1.9 WOF4(g) + 160 SiH2Cl2(g) → WSi2(s) + 0.91 WOF3(g) + 160 SiCl2(g) + 2.5 SiF2(g) + 0.99 SiO(g) + 160 H2(g) + 11 HCl(g)", "route": "One closed route along that cycle's net flows, for one unit of WSi2. Others run beside it, so its net reaction needn't be the balance.", "net": {"reaction": "WOF4(g) + 5 SiH2Cl2(g) → WSi2(s) + 2 SiF2(g) + SiO(g) + 10 HCl(g)", "electronic energy, and free energy at 200, 300 and 400 °C with each gas at 1 bar, in eV": {"rev-vdW-DF2": [7.79, 3.1, 2.19, 1.28], "r²SCAN+rVV10": [9.09, 4.4, 3.49, 2.58], "optB88-vdW": [8.65, 3.96, 3.04, 2.13], "RPBE": [7.86, 3.17, 2.25, 1.34]}, "agreement": "The functionals agree on the sign at 300 °C, where they differ by up to 1.30 eV, or 47% of its mean size.", "by_other_methods": {"about": "Enthalpy at 298 K, partly from measurement. The gases and the solid's free atoms are in each method, in Gaussians, with rev-vdW-DF2's vibrations. The atoms condense by their elements' measured enthalpies of sublimation (CRC Handbook, 2000), and a compound forms from its elements in rev-vdW-DF2. It has no spin–orbit coupling, whose lowering of a heavy atom would put deposition further downhill. No rate or simulation uses it. Against the tabulated enthalpies of 12 reductions of gaseous halides and oxides by H₂, the mean absolute error was 0.46 eV (20% of the mean size) in ωB97M-V, 0.55 (23%) in ωB97M(2) and 0.35 (15%) in CCSD(T). So ωB97M-V missed our pass mark (0.5 eV and 15%). On the 26 reactions by which the slabs' methods were checked, the mean absolute error was 0.72 eV (21% of the mean size) in ωB97M-V, 0.85 (25%) in ωB97M(2) and 0.32 (9.4%) in CCSD(T). On the 3 that burn ligands, the mean absolute error was 1.68 eV (2.7% of the mean size) in ωB97M-V, 1.68 (2.7%) in ωB97M(2) and 0.32 (2.1%) in CCSD(T) (on the 1 that gave a value). No scored case had Rh or Ir.", "enthalpy_at_25_°C_eV": {"CCSD(T)": 6.88, "ωB97M-V": 6.83, "ωB97M(2)": 7.37}}}, "doses": [{"dose": "WOF4", "sum": "WOF4(g) + 4 Si* → WSi2(s) + 2 SiF2(g) + O*", "steps": [{"step": "WOF4(g) → WOF4*", "rev-vdW-DF2": [-0.56, 0.0, 3.7, 3.6, 3.6], "r²SCAN+rVV10": [-0.63, 0.0, 3.7, 3.6, 3.6], "optB88-vdW": [-0.69, 0.0, 3.7, 3.6, 3.6], "RPBE": [-0.02, 0.0, 0.0, 0.2, 0.4]}, {"step": "WOF4* → WOF3* + F*", "rev-vdW-DF2": [-2.41, 0.03, 12.1, 12.1, 12.1], "r²SCAN+rVV10": [-2.79, 0.0, 13.0, 13.1, 13.1], "optB88-vdW": [-2.33, 0.07, 11.7, 11.7, 11.8], "RPBE": [-1.87, 0.45, 7.6, 8.4, 9.0], "bonds_at_the_saddle": "W–F 2.22 Å", "log10_prefactor": 12.3}, {"step": "WOF3* → WOF2* + F*", "note": "Its lowest proposed path had no saddle. Any further barrier is the height of a pose on that path over the lowest one.", "rev-vdW-DF2": [-0.48, 0.0, 13.0, 13.1, 13.1], "r²SCAN+rVV10": [-0.62, 0.0, 13.0, 13.1, 13.1], "optB88-vdW": [-0.42, 0.0, 13.0, 13.1, 13.1], "RPBE": [-0.44, 0.0, 13.0, 13.1, 13.1], "log10_prefactor": 13.1}, {"step": "WOF2* → WOF* + F*", "note": "Its lowest proposed path had no saddle. Any further barrier is the height of a pose on that path over the lowest one.", "rev-vdW-DF2": [-1.59, 0.0, 13.0, 13.1, 13.1], "r²SCAN+rVV10": [-1.69, 0.0, 13.0, 13.1, 13.1], "optB88-vdW": [-1.56, 0.0, 13.0, 13.1, 13.1], "RPBE": [-1.82, 0.0, 13.0, 13.1, 13.1], "log10_prefactor": 13.1}, {"step": "WOF* → WO* + F*", "rev-vdW-DF2": [-0.36, 0.89, 3.3, 4.9, 6.1], "r²SCAN+rVV10": [-0.3, 0.94, 2.8, 4.5, 5.7], "optB88-vdW": [-0.35, 0.9, 3.2, 4.8, 6.0], "RPBE": [-0.55, 0.95, 2.7, 4.4, 5.7], "bonds_at_the_saddle": "W–F 2.12 Å", "log10_prefactor": 12.8}, {"step": "WO* → W(s) + O*, as at a kink, with no saddle by assumption", "reaction_energy_eV": {"rev-vdW-DF2": -0.54, "r²SCAN+rVV10": -0.7, "optB88-vdW": -0.56, "RPBE": -0.1}}, {"step": "Si* + F* → SiF*", "times": "2", "rev-vdW-DF2": [0.64, 1.33, -1.2, 1.3, 3.0], "r²SCAN+rVV10": [0.6, 1.56, -3.6, -0.7, 1.3], "optB88-vdW": [0.65, 1.32, -1.2, 1.3, 3.0], "RPBE": [0.67, 1.4, -2.0, 0.6, 2.4], "bonds_at_the_saddle": "F–Si 1.79 Å", "log10_prefactor": 12.9}, {"step": "SiF* + F* → SiF2*", "times": "2", "rev-vdW-DF2": [0.1, 0.81, 3.7, 5.2, 6.3], "r²SCAN+rVV10": [0.14, 0.86, 3.1, 4.7, 5.8], "optB88-vdW": [0.0, 0.8, 3.8, 5.3, 6.3], "RPBE": [0.16, 0.96, 2.0, 3.8, 5.1], "bonds_at_the_saddle": "Si–F 1.72 Å", "log10_prefactor": 12.3}, {"step": "SiF2* → SiF2(g)", "times": "2", "rev-vdW-DF2": [1.85, 1.85, -1.7, 1.5, 3.8], "r²SCAN+rVV10": [2.33, 2.33, -6.8, -2.7, 0.2], "optB88-vdW": [1.83, 1.83, -1.4, 1.8, 4.0], "RPBE": [1.39, 1.39, 3.2, 5.6, 7.2], "log10_prefactor": 17.8}, {"step": "1/2 W(s) + Si* → 1/2 WSi2(s)", "times": "2", "reaction_energy_eV": {"rev-vdW-DF2": -0.52, "r²SCAN+rVV10": -0.62, "optB88-vdW": -0.48, "RPBE": -0.51}}]}, {"dose": "SiH2Cl2", "sum": "5 SiH2Cl2(g) + O* → SiO(g) + 10 HCl(g) + 4 Si*", "steps": [{"step": "SiH2Cl2(g) → SiH2Cl2*", "times": "5", "rev-vdW-DF2": [-0.38, 0.0, 4.9, 4.9, 4.8], "r²SCAN+rVV10": [-0.39, 0.0, 4.9, 4.9, 4.8], "optB88-vdW": [-0.46, 0.0, 4.9, 4.9, 4.8], "RPBE": [0.18, 0.18, -0.2, 0.4, 0.8]}, {"step": "SiH2Cl2* → SiHCl2* + H*", "times": "5", "rev-vdW-DF2": [-1.25, 0.25, 10.0, 10.3, 10.5], "r²SCAN+rVV10": [-1.42, 0.3, 9.5, 9.9, 10.1], "optB88-vdW": [-1.23, 0.33, 9.2, 9.6, 9.9], "RPBE": [-1.22, 0.31, 9.3, 9.7, 10.0], "bonds_at_the_saddle": "Si–H 1.57 Å", "log10_prefactor": 12.5}, {"step": "SiHCl2* → SiHCl* + Cl*", "times": "5", "rev-vdW-DF2": [-0.43, 6.7, 7.7, 8.4], "r²SCAN+rVV10": [-0.52, 0.62, 5.8, 6.9, 7.7], "optB88-vdW": [-0.35, 0.6, 6.0, 7.1, 7.9], "RPBE": [-0.28, 0.6, 6.0, 7.1, 7.8], "bonds_at_the_saddle": "Cl–Si 2.36 Å", "log10_prefactor": 12.4}, {"step": "SiHCl* → SiH* + Cl*", "times": "5", "rev-vdW-DF2": [-0.32, 0.24, 9.9, 10.3, 10.6], "r²SCAN+rVV10": [-0.38, 0.3, 9.3, 9.8, 10.2], "optB88-vdW": [-0.31, 0.27, 9.6, 10.0, 10.4], "RPBE": [-0.35, 0.26, 9.7, 10.2, 10.5], "bonds_at_the_saddle": "Si–Cl 2.27 Å", "log10_prefactor": 12.4}, {"step": "SiH* → Si* + H*", "times": "5", "rev-vdW-DF2": [-0.42, 0.31, 10.1, 10.7, 11.0], "r²SCAN+rVV10": [-0.38, 0.47, 8.4, 9.3, 9.8], "optB88-vdW": [-0.35, 0.35, 9.7, 10.3, 10.7], "RPBE": [-0.48, 0.28, 10.4, 10.9, 11.2], "bonds_at_the_saddle": "Si–H 2.09 Å", "log10_prefactor": 13.4}, {"step": "Cl* + H* → HCl*", "times": "10", "rev-vdW-DF2": [1.84, 2.05, -8.0, -4.3, -1.7], "r²SCAN+rVV10": [2.06, 2.28, -10.4, -6.3, -3.4], "optB88-vdW": [1.88, 2.12, -8.8, -5.0, -2.3], "RPBE": [1.83, 2.1, -8.6, -4.8, -2.1], "bonds_at_the_saddle": "Cl–H 1.46 Å", "log10_prefactor": 13.7}, {"step": "HCl* → HCl(g)", "times": "10", "rev-vdW-DF2": [0.27, 0.27, 11.5, 11.9, 12.1], "r²SCAN+rVV10": [0.29, 0.29, 11.3, 11.7, 12.0], "optB88-vdW": [0.3, 0.3, 11.2, 11.6, 11.9], "RPBE": [-0.02, 0.0, 13.0, 13.1, 13.1], "log10_prefactor": 14.2}, {"step": "Si* + O* → SiO*", "rev-vdW-DF2": [-0.03, 0.36, 9.0, 9.6, 10.1], "r²SCAN+rVV10": [0.07, 0.41, 8.4, 9.2, 9.7], "optB88-vdW": [-0.04, 0.38, 8.8, 9.5, 10.0], "RPBE": [-0.12, 0.35, 9.1, 9.7, 10.2], "bonds_at_the_saddle": "O–Si 2.49 Å", "log10_prefactor": 12.8}, {"step": "SiO* → SiO(g)", "rev-vdW-DF2": [2.45, 2.45, -9.0, -4.6, -1.5], "r²SCAN+rVV10": [2.81, 2.81, -12.9, -7.8, -4.3], "optB88-vdW": [2.32, 2.32, -7.6, -3.5, -0.6], "RPBE": [1.97, 1.97, -3.9, -0.4, 2.0], "log10_prefactor": 16.9}]}]}, "competing_reactions": {"fastest_steps_of_each_reactant_and_ligand": {"WOF4*": [{"step": "WOF4* → WOF3* + F*", "values": "as above"}, {"step": "WOF4* → WOF4(g)", "rev-vdW-DF2": [0.56, 0.56, 10.9, 11.7, 12.3], "r²SCAN+rVV10": [0.63, 0.63, 10.1, 11.1, 11.7], "optB88-vdW": [0.69, 0.69, 9.4, 10.5, 11.3], "RPBE": [0.02, 0.02, 13.0, 13.1, 13.1], "log10_prefactor": 16.6}, {"step": "WOF4* + Si* → WOF3* + SiF*", "rev-vdW-DF2": [-1.77, 0.39, 8.5, 9.2, 9.7], "r²SCAN+rVV10": [-2.19, 0.46, 7.7, 8.5, 9.1], "optB88-vdW": [-1.68, 0.36, 8.8, 9.5, 9.9], "RPBE": [-1.2, 0.57, 6.6, 7.6, 8.4], "bonds_at_the_saddle": "W–F 2.06 Å, F–Si 2.01 Å", "log10_prefactor": 12.6}], "SiH2Cl2*": [{"step": "SiH2Cl2* → SiH2Cl2(g)", "rev-vdW-DF2": [0.38, 0.38, 12.2, 12.7, 13.0], "r²SCAN+rVV10": [0.39, 0.39, 12.1, 12.6, 12.9], "optB88-vdW": [0.46, 0.46, 11.4, 12.0, 12.4], "RPBE": [-0.18, 0.0, 13.0, 13.1, 13.1], "log10_prefactor": 16.0}, {"step": "SiH2Cl2* → SiHCl2* + H*", "values": "as above"}, {"step": "SiH2Cl2* → SiH2Cl* + Cl*", "rev-vdW-DF2": [-1.27, 0.48, 7.0, 7.9, 8.5], "r²SCAN+rVV10": [-1.41, 0.58, 6.0, 7.0, 7.7], "optB88-vdW": [-1.26, 0.49, 6.9, 7.8, 8.4], "RPBE": [-1.24, 0.61, 5.7, 6.8, 7.5], "bonds_at_the_saddle": "Cl–Si 2.17 Å", "log10_prefactor": 12.1}]}, "the_precursor_alone": {"about": "One dose and purge of the precursor on the clean face at 400 °C, in rev-vdW-DF2's simulation.", "gases_given_off_less_taken_up_per_nm2": {"SiF2(g)": 8.9, "WOF4(g)": -7.3, "SiF4(g)": 1.1, "WO2F2(g)": 0.018}, "left_on_each_nm2": {"O*": 7.3, "F*": 7.0}, "one_of_its_routes": "WOF4(g) → W(s) + 4 F* + O*", "steps": [{"step": "WOF4(g) → WOF4*", "values": "as above"}, {"step": "WOF4* → WOF3* + F*", "values": "as above"}, {"step": "WOF3* → WOF2* + F*", "values": "as above"}, {"step": "WOF2* → WOF* + F*", "values": "as above"}, {"step": "WOF* → WO* + F*", "values": "as above"}, {"step": "WO* → W(s) + O*, as at a kink, with no saddle by assumption", "values": "as above"}]}, "by_thermodynamics": {"about": "Each reactant's most favourable overall reaction by itself or with the film, whatever its rate, among the calculated solids and this network's gases, by rev-vdW-DF2's free energy at 300 °C.", "WOF4": {"reaction": "3/4 WSi2(s) + WOF4(g) → 1/2 SiO2(s) + 7/4 W(s) + SiF4(g)", "electronic energy, and free energy at 200, 300 and 400 °C with each gas at 1 bar, in eV": {"rev-vdW-DF2": [-4.08, -3.86, -3.82, -3.79], "r²SCAN+rVV10": [-4.62, -4.4, -4.36, -4.33], "optB88-vdW": [-4.31, -4.08, -4.05, -4.01], "RPBE": [-3.41, -3.19, -3.15, -3.12]}, "agreement": "The functionals agree on the sign at 300 °C, where they differ by up to 1.21 eV, or 31% of its mean size."}, "SiH2Cl2": {"reaction": "SiH2Cl2(g) → 1/2 Si(s) + 1/2 SiCl4(g) + H2(g)", "electronic energy, and free energy at 200, 300 and 400 °C with each gas at 1 bar, in eV": {"rev-vdW-DF2": [-0.11, -0.29, -0.31, -0.35], "r²SCAN+rVV10": [-0.09, -0.27, -0.3, -0.33], "optB88-vdW": [-0.08, -0.26, -0.29, -0.32], "RPBE": [0.05, -0.13, -0.16, -0.19]}, "agreement": "The functionals agree on the sign at 300 °C, where they differ by up to 0.15 eV, or 57% of its mean size."}}, "decomposition_in_the_gas": {"method": "Single points in Gaussian bases in our DFT code, on PBE0-D3(BJ) structures, for the single steps that a search with the learned potential OrbMol-v2 found likeliest. Saddles have transition-state theory's rates, and bonds that break without one a ceiling, from rejoining at every collision. The rates are for 10 Pa of the vapour in 100 Pa of N2, and are forward ones alone, so less is lost where the products rejoin. Surfaces, chains and routes of several steps aren't counted, and can be far faster. Against 5 measured rates of silanes' and aluminium alkyls' eliminations at high pressure, the rates were off by a mean factor of 18.1 in ωB97M-V, 19.8 in PBE0-D3(BJ) and 86.0 in r²SCAN-D4. As free-energy barriers, in ωB97M-V, 8 differences between them of over 0.2 eV (0.68 on average) were 29% off, and 100% had the right sign. So ωB97M-V missed our pass mark (tenfold, with differences under 50% off and 85% right in sign). No transition metal's rate was checked, nor the slowing at low pressure. These rates aren't in the simulation.", "WOF4": {"fastest_at_400_°C": "WOF4 → WOF3 + F", "log10 of a ceiling on the calculated channels' forward rate per second at 200, 300 and 400 °C": {"ωB97M-V": [-39.7, -29.6, -22.5], "PBE0-D3(BJ)": [-39.5, -29.4, -22.4], "r²SCAN-D4": [-42.5, -31.9, -24.5], "ωB97M(2)": [-40.7, -30.4, -23.2], "CCSD(T)": [-40.8, -30.5, -23.3]}}, "SiH2Cl2": {"fastest_at_400_°C": "SiH2Cl2 → SiHCl + HCl", "log10 of the calculated channels' forward rate per second at 200, 300 and 400 °C": {"ωB97M-V": [-18.9, -13.3, -9.4], "PBE0-D3(BJ)": [-17.4, -12.1, -8.4], "r²SCAN-D4": [-18.2, -12.7, -8.9], "ωB97M(2)": [-19.7, -14.0, -10.0], "CCSD(T)": [-19.3, -13.6, -9.7]}}}}, "simulated_growth": {"about": "Simulated every 25 °C. Growth is the metal's atoms a nm² in the last cycle, and counts from 0.15. It's unlimited, as in chemical vapour deposition, if it's over 30 or if a dose of the precursor by itself still deposits over a quarter as much after 200 to 1,900 s of it, on the shared steps, which lack any traps or routes that this cycle's add. That deposit may then still be changing, by tenfold or more. What one reactant deposits otherwise is named at about that share, and etching is a net loss of the metal. Such rates assume an endless supply of gas. Self-limited growth needn't be saturated, since the cycle may clear the residues that stop a reactant by itself. A window is where growth is self-limited, the metal's share of the deposit is within 9 at.% of the film's, the precursor doesn't go on depositing with its residues, and no foreign solid is named. One is named only if it's favoured at the end of every dose (in unlimited growth, of the precursor's), among the elements and the incomplete set of compounds, nearly all binary, that were calculated. The face also has to hold over one atom a nm² of each of its foreign elements, even if only in whole ligands, so a solid may be favoured within a window too. Of several, the one that gains most for each of its atoms is named, though another may be more stable. Where the cycles swing, and no solid passes that test in all of them, one that passes it in over half of them is named. All four functionals put every checked deposition from a halide, a carbonyl or RuO4 too far uphill, by about half of its enthalpy's mean size, so a lack of growth, or etching, may be false even where they agree.", "doubt": "SiO leaves as fast as its vapour pressure in the model allows at 550 to 600 °C in rev-vdW-DF2; 550 to 650 °C in optB88-vdW. That rate is an upper bound, and the pressure can be several powers of ten off, so any etching, onset or end of growth there is unsure. Near or below the simulated amounts of Cl*, F* and O*, DFT's layers rebuild the face or react, so their saturation is unsure, and a real face may go on reacting.", "rev-vdW-DF2": {"outcomes": {"50 to 250 °C": "no growth of WSi2, with solid SiO2 favoured", "275 to 300 °C": "no growth of WSi2", "325 to 550 °C": "no growth of WSi2, with solid SiO2 favoured", "575 °C": "self-limited growth, with solid SiO2 favoured", "600 to 650 °C": "self-limited growth; a dose converts or removes nearly all of the main solid within reach, so the amounts may depend on that assumed depth"}, "°C": [100, 150, 200, 250, 300, 350, 400], "W in a cycle": [0, 0.0099, 0, 0, 0.029, 0.0067, 0.056], "Si in a cycle": [0, -0.013, 0, 0, 0, 0.073, 0.11], "W from the precursor alone": [0, 0, 0.027, 0.0083, 0, 0, 0], "still_changing_in_the_last_cycle": "200, 325 to 350 and 400 to 450 °C", "earlier_cycles_that_did_grow_where_the_last_doesn't,_if_ten_or_more": {"200 °C": 22, "225 °C": 13, "250 °C": 10, "375 °C": 27, "400 °C": 26}, "at_400_°C_where_the_cycles_give_no_growth": {"left_on_each_nm2": {"O*": 15, "SiO*": 2.6, "Cl*": 2.5, "H*": 0.2}, "most_limiting_step": "The face is still slowly filling with O, of which the doses remove less than they bring."}}, "r²SCAN+rVV10": {"outcomes": {"50 to 325 °C": "no growth of WSi2, with solid SiO2 favoured", "350 °C": "no growth of WSi2", "375 to 650 °C": "no growth of WSi2, with solid SiO2 favoured"}, "°C": [100, 150, 200, 250, 300, 350, 400], "W in a cycle": [0, 0, 0.016, 0, 0, 0.014, 0], "Si in a cycle": [0, 0, -0.019, 0, 0, 0, 0.059], "W from the precursor alone": [0, 0, 0.01, 0.027, 0, 0, 0], "still_changing_in_the_last_cycle": "225, 375 and 450 to 550 °C", "earlier_cycles_that_did_grow_where_the_last_doesn't,_if_ten_or_more": {"250 °C": 28, "275 °C": 15, "300 °C": 11}, "at_400_°C_where_the_cycles_give_no_growth": {"left_on_each_nm2": {"O*": 16, "Cl*": 4.9, "H*": 0.75}, "most_limiting_step": "The face is still slowly filling with O, of which the doses remove less than they bring."}}, "optB88-vdW": {"outcomes": {"50 to 225 °C": "no growth of WSi2, with solid SiO2 favoured", "250 to 350 °C": "no growth of WSi2", "375 to 550 °C": "no growth of WSi2, with solid SiO2 favoured", "575 to 625 °C": "self-limited growth, with solid SiO2 favoured", "650 °C": "self-limited growth; a dose converts or removes nearly all of the main solid within reach, so the amounts may depend on that assumed depth"}, "°C": [100, 150, 200, 250, 300, 350, 400], "W in a cycle": [0, 0.031, 0.013, 0, 0.0067, 0.033, 0], "Si in a cycle": [0, -0.047, 0, 0, 0, 0, 0.13], "W from the precursor alone": [0, 0, 0, 0.0093, 0, 0, 0], "still_changing_in_the_last_cycle": "175, 225 and 375 to 475 °C", "earlier_cycles_that_did_grow_where_the_last_doesn't,_if_ten_or_more": {"175 °C": 13, "200 °C": 17, "225 °C": 10}, "where_the_layer_swings_from_cycle_to_cycle_so_that_the_last_ones'_mean_is_given": "525 °C", "at_400_°C_where_the_cycles_give_no_growth": {"left_on_each_nm2": {"O*": 15, "Cl*": 4.8, "H*": 0.46}, "most_limiting_step": "The face is still slowly filling with O, of which the doses remove less than they bring."}}, "RPBE": {"outcomes": {"50 to 650 °C": "no growth of WSi2"}, "°C": [100, 150, 200, 250, 300, 350, 400], "W in a cycle": [0, 0, 0, 0, 0, 0, 0], "Si in a cycle": [0, 0, 0, 0, 0, 0, 0], "W from the precursor alone": [0, 0, 0, 0, 0, 0, 0], "still_changing_in_the_last_cycle": "400 °C", "at_400_°C_where_the_cycles_give_no_growth": {"left_on_each_nm2": {"Cl*": 2.6, "F*": 0.9, "H*": 0.2}, "most_limiting_step": "None was found within a few cycles, but making SiH2Cl2* → SiHCl2* + H* ten times faster both ways helps later. Over the last 20 of 200 more cycles the mean growth is 0.0037 with that haste, and 0.0024 without. No other step was followed so long."}}, "rev-vdW-DF2, if every adsorbate crowds every other": {"50 to 400 °C": "no growth of WSi2, with solid SiO2 favoured", "425 to 625 °C": "no growth of WSi2", "650 °C": "etching"}, "rev-vdW-DF2, if a metal atom can join or leave the film with one halogen, as at a kink": {"50 to 250 °C": "no growth of WSi2, with solid SiO2 favoured", "275 to 300 °C": "no growth of WSi2", "325 to 550 °C": "no growth of WSi2, with solid SiO2 favoured", "575 °C": "self-limited growth, with solid SiO2 favoured", "600 to 650 °C": "self-limited growth; a dose converts or removes nearly all of the main solid within reach, so the amounts may depend on that assumed depth"}}, "one_simulated_cycle": {"about": "Cycle 47 of rev-vdW-DF2's simulation at 575 °C, on each nm². Only the largest amounts are given.", "doses": [{"dose": "WOF4", "gases_given_off_less_taken_up": {"SiF2(g)": 1.2, "WOF4(g)": -0.91, "WOF3(g)": 0.43, "SiO(g)": 0.15}, "left_after_its_purge": {"O*": 15, "SiO*": 4.0, "Si*": 0.21}, "change_in_solids": {"WSi2(s)": 0.47}}, {"dose": "SiH2Cl2", "gases_given_off_less_taken_up": {"SiH2Cl2(g)": -77, "SiCl2(g)": 74, "H2(g)": 74, "HCl(g)": 5.2, "SiO(g)": 0.32}, "left_after_its_purge": {"O*": 13, "SiO*": 5.2, "Si*": 1.2}, "change_in_solids": {}}]}, "simulated_window_up_to_400_°C": {"rev-vdW-DF2": "none", "r²SCAN+rVV10": "none", "optB88-vdW": "none", "RPBE": "none", "agreement": "No functional has one.", "rev-vdW-DF2, if every adsorbate crowds every other": "none", "rev-vdW-DF2, if a metal atom can join or leave the film with one halogen, as at a kink": "none"}}